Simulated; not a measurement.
{"series": "TaCp2* → Ta(Cp)* + (Cp)* (Cp is cyclopentadienyl, C5H5), on the clean faces of conductors", "what_changes": "the face", "about": "These values are gathered from the members' own records, and the series may have further members that aren't given here. A pair of members is compared in the methods that have both. The methods disagree on it if two put it in opposite orders, each by more than any stated margin, and it's otherwise too close to tell if one is within that margin. Signs are counted likewise. A percentage is null where the mean size is within the margin. Agreement between methods doesn't show that they're right.", "quantities": [{"quantity": "the reaction's energy, in eV", "methods_and_checks": ["Plane-wave PAW DFT. rev-vdW-DF2 made the structures and vibrations, from starts that learned potentials proposed, and r²SCAN+rVV10, optB88-vdW and RPBE are single points on those structures. optB88-vdW is close kin to rev-vdW-DF2, so their agreement shows little, and RPBE has no dispersion, so it binds large fragments too weakly. A star marks what is adsorbed. Each fragment is alone in its cell on a clean face, where a film that grows is crowded and rough. Energies are electronic, with no zero-point energy unless they say so. Against 9 binding energies of H, O and small molecules on Ru, Rh and Ir, derived from measurements, the mean absolute error was 0.33 eV (29% of the mean size) in rev-vdW-DF2, 0.49 (43%) in r²SCAN+rVV10, 0.33 (29%) in optB88-vdW and 0.29 (25%) in RPBE. In rev-vdW-DF2, all of them were too strong. RPBE's error is mostly that of NH₃ and two alkanes, which it binds too weakly or not at all. In rev-vdW-DF2, 7 differences between them of over 0.2 eV (0.61 on average) were 25% off, and 100% had the right sign. So rev-vdW-DF2 missed our pass mark (0.2 eV and 25%, with differences under 50% off and 85% right in sign). Trends between faces are barely tested. No measured case had a halogen, a precursor or a large ligand, or was on Mo or a compound. In all 26 whole reactions that were checked against tabulated enthalpies (of metal halides, carbonyls and RuO₄), all four methods put the way from the gaseous precursor to the film too far uphill, by a mean 1.6 to 1.9 eV a molecule (47% to 57% of the mean size). Their spread doesn't show this error, and how it's shared among the steps is unknown."], "members": [{"member": "TaSi₂(10-12)", "rev-vdW-DF2": -1.14, "r²SCAN+rVV10": -1.27, "optB88-vdW": -1.05, "RPBE": -1.29}, {"member": "ε-TaN(10-11)", "rev-vdW-DF2": -0.14, "r²SCAN+rVV10": -0.22, "optB88-vdW": -0.21, "RPBE": -0.25}], "agreement": {"margin": 0.05, "all methods but RPBE": {"on_each_member's_sign": {"agree": 2, "disagree": 0}, "on_each_pair's_order": {"agree": 1, "disagree": 0}}, "all methods": {"on_each_member's_sign": {"agree": 2, "disagree": 0}, "on_each_pair's_order": {"agree": 1, "disagree": 0}}, "r²SCAN+rVV10 against rev-vdW-DF2": {"on_each_member's_sign": {"agree": 2, "disagree": 0}, "on_each_pair's_order": {"agree": 1, "disagree": 0}, "mean_difference": -0.105, "mean_absolute_difference_as_percent_of_the_mean_size": 16.4, "mean_absolute_difference_in_changes_between_members_as_percent_of_their_mean_size": 5.0}, "optB88-vdW against rev-vdW-DF2": {"on_each_member's_sign": {"agree": 2, "disagree": 0}, "on_each_pair's_order": {"agree": 1, "disagree": 0}, "mean_difference": 0.01, "mean_absolute_difference_as_percent_of_the_mean_size": 12.5, "mean_absolute_difference_in_changes_between_members_as_percent_of_their_mean_size": 16.0}, "RPBE against rev-vdW-DF2": {"on_each_member's_sign": {"agree": 2, "disagree": 0}, "on_each_pair's_order": {"agree": 1, "disagree": 0}, "mean_difference": -0.13, "mean_absolute_difference_as_percent_of_the_mean_size": 20.3, "mean_absolute_difference_in_changes_between_members_as_percent_of_their_mean_size": 4.0}}}, {"quantity": "the barrier, as the rise from the reactants to the highest of them, the top and the products, in eV", "methods_and_checks": ["Plane-wave PAW DFT. rev-vdW-DF2 made the structures and vibrations, from starts that learned potentials proposed, and r²SCAN+rVV10, optB88-vdW and RPBE are single points on those structures. optB88-vdW is close kin to rev-vdW-DF2, so their agreement shows little, and RPBE has no dispersion, so it binds large fragments too weakly. A star marks what is adsorbed. Each fragment is alone in its cell on a clean face, where a film that grows is crowded and rough. Energies are electronic, with no zero-point energy unless they say so. Against 15 barriers of small molecules on Ru, Rh, Ir and NiAl, derived from measurements (three are those of functionals that match molecular beams, one of them RPBE), the mean absolute error was 0.41 eV (46% of the mean size) in rev-vdW-DF2, 0.50 (55%) in r²SCAN+rVV10, 0.35 (39%) in optB88-vdW and 0.16 (18%) in RPBE. On average rev-vdW-DF2 put the 7 from the gas 0.56 eV (77%) too low, the 5 splittings on the surface 0.29 eV (31%) too low and the 3 recombinations 0.28 eV (22%) too high. In rev-vdW-DF2, 29 differences between them of over 0.2 eV (0.87 on average) were 58% off, and 86% had the right sign. So rev-vdW-DF2 missed our pass mark (0.2 eV and 25%, with differences under 50% off and 85% right in sign). RPBE met it. Trends between faces are barely tested. No measured case had a halogen, a precursor or a large ligand, or was on Mo or a silicide. In all 26 whole reactions that were checked against tabulated enthalpies (of metal halides, carbonyls and RuO₄), all four methods put the way from the gaseous precursor to the film too far uphill, by a mean 1.6 to 1.9 eV a molecule (47% to 57% of the mean size). Their spread doesn't show this error, and how it's shared among the steps is unknown."], "members": [{"member": "TaSi₂(10-12)", "note": "The top moves an atom of the slab by 1.0 Å, so it doesn't simply lie on the face as that was cut. ", "rev-vdW-DF2": 0.37, "r²SCAN+rVV10": 0.21, "optB88-vdW": 0.41, "RPBE": 0.49}, {"member": "ε-TaN(10-11)", "note": "On the lowest proposed path DFT couldn't converge this step's saddle, so the barrier is only an estimate, which may be too high or too low.", "rev-vdW-DF2": 1.01, "r²SCAN+rVV10": 1.1, "optB88-vdW": 0.97, "RPBE": 1.12}], "agreement": {"margin": 0.05, "all methods but RPBE": {"on_each_member's_sign": {"agree": 2, "disagree": 0}, "on_each_pair's_order": {"agree": 1, "disagree": 0}}, "all methods": {"on_each_member's_sign": {"agree": 2, "disagree": 0}, "on_each_pair's_order": {"agree": 1, "disagree": 0}}, "r²SCAN+rVV10 against rev-vdW-DF2": {"on_each_member's_sign": {"agree": 2, "disagree": 0}, "on_each_pair's_order": {"agree": 1, "disagree": 0}, "mean_difference": -0.035, "mean_absolute_difference_as_percent_of_the_mean_size": 18.1, "mean_absolute_difference_in_changes_between_members_as_percent_of_their_mean_size": 39.1}, "optB88-vdW against rev-vdW-DF2": {"on_each_member's_sign": {"agree": 2, "disagree": 0}, "on_each_pair's_order": {"agree": 1, "disagree": 0}, "mean_difference": 0.0, "mean_absolute_difference_as_percent_of_the_mean_size": 5.8, "mean_absolute_difference_in_changes_between_members_as_percent_of_their_mean_size": 12.5}, "RPBE against rev-vdW-DF2": {"on_each_member's_sign": {"agree": 2, "disagree": 0}, "on_each_pair's_order": {"agree": 1, "disagree": 0}, "mean_difference": 0.115, "mean_absolute_difference_as_percent_of_the_mean_size": 16.7, "mean_absolute_difference_in_changes_between_members_as_percent_of_their_mean_size": 1.6}}}]}